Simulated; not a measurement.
{"step": "SiCl* → Cl* + Si*", "covered_by": "F*, 14 in the cell, or 14.4 a nm²", "face": "CsCl-type RuSi(110)", "about": "Part of a network of reactions for the thermal atomic layer deposition of RuSi on itself. The slab was cut from the crystal at rev-vdW-DF2's lattice (a = 2.931 Å), and is 6.3 Å thick, with its lowest 50% of atoms held and Ru and Si outermost. In rev-vdW-DF2 it had the lowest surface energy of 8 endings of 5 low-index faces that aren't polar, each in its smallest cell, at chemical potentials midway between those of the film's equilibria with its two neighbouring solids. In rev-vdW-DF2's tests of this slab with Cl, CO and an adatom, a finer k-mesh than the energies' moved an energy of adsorption by up to 0.03 eV (1.5%), a wider cell (where the site was the same) by 0.02 eV (1.1%), and more held layers by 0.04 eV (2.2%), where the percentages are of those energies' mean size. The film is taken to be this form of the crystal, though it may grow in another, or be amorphous.", "method": "Plane-wave PAW DFT in our DFT code. rev-vdW-DF2 made the structures and vibrations, from starts that learned potentials proposed, and r²SCAN+rVV10, optB88-vdW and RPBE are single points on those structures. optB88-vdW is close kin to rev-vdW-DF2, so their agreement shows little. RPBE has no dispersion, so it binds large fragments too weakly, to the slab and to each other. A star marks what is adsorbed. Energies are electronic, with no zero-point energy unless they say so. PET-MAD ran with D3 dispersion. The slab is Ru32Si32, with its lowest 32 atoms held, in a cell of 0.97 nm² by 22.5 Å, with a dipole correction. Its k-mesh is 2×2 shifted for structures and 3×3 for energies, which are extrapolated from a Gaussian smearing of 0.2 eV. Each energy had a search for lower electronic states. rev-vdW-DF2's also tested for a magnet, and the other methods have spin only where it found one. In a bond or a structure the slab's atoms are marked (s) and the layer's (l), and z is from the slab's highest atom under the layer alone. Atoms count as bonded within 1.22 times the sum of their covalent radii plus 0.1 Å, and hollows of different stacking aren't told apart. Wavenumbers are with the slab held still, so by the reduced mass the stretch of a bond to one of its atoms is too low, by up to about half where that atom is much the lighter. The layer is held still too, so the stretch of a heavy atom's bond to one of its light atoms can be several times too low. The layer's copies are spectators, and whatever the equation names is added to them. Every structure has that same count, which stay whole on the slab but are arranged anew, and its energy is taken against the layer alone, as its own search arranged it, which needn't be the lowest way. What is added can squeeze the spectators into the rest of a small cell, which can cost more than on a wide face at this coverage. Only a metal atom that is added, bare or in a complex, may bond to spectators, and not if one of its ligands is their like. Any other bond to one counts as another species, and so as another step. Whether such a layer would form, or last at a process's temperature, isn't tested here. Each reactant and product is at its lowest found, in a cell of its own with the whole layer.", "the_layer_alone_in_rev-vdW-DF2": {"copies_by_their_bonds": {"F to 1 Si": 8, "F to 1 Ru and 1 Si": 6}, "it_rebuilds_the_face": "It moves atoms of the slab by up to about 1.8 Å."}, "search": "The learned potential PET-MAD began 18 scans and 40 guesses with the bonds half made, tried tops in 112 further arrangements of the spectators, and refined the lowest.", "known_errors": ["Against 15 barriers of small molecules on Ru, Rh, Ir and NiAl, derived from measurements (three are those of functionals that match molecular beams, one of them RPBE), the mean absolute error was 0.41 eV (46% of the mean size) in rev-vdW-DF2, 0.50 (55%) in r²SCAN+rVV10, 0.35 (39%) in optB88-vdW and 0.16 (18%) in RPBE. On average rev-vdW-DF2 put the 7 from the gas 0.56 eV (77%) too low, the 5 splittings on the surface 0.29 eV (31%) too low and the 3 recombinations 0.28 eV (22%) too high. In rev-vdW-DF2, 29 differences between them of over 0.2 eV (0.87 on average) were 58% off, and 86% had the right sign. So rev-vdW-DF2 missed our pass mark (0.2 eV and 25%, with differences under 50% off and 85% right in sign). RPBE met it. Trends between faces are barely tested. No measured case had a halogen, a precursor or a large ligand, or was on Mo or a silicide.", "That check is of clean faces. Among spectators only two values were checked, water's binding among O on Ru and CO's barrier to burning among O on Rh (with 0.44 of a layer, against the measured 0.5), and the mean absolute error was 0.18 eV (20% of the mean size) in rev-vdW-DF2, 0.33 (37%) in r²SCAN+rVV10, 0.18 (21%) in optB88-vdW and 0.27 (30%) in RPBE. These are too few for a pass.", "A lower arrangement may exist. A fragment that is no step's reactant has seldom had such a start.", "Of 161 random states and tops on covered faces, a search twice as long from another seed found one lower by over 0.1 eV for 29 (18%), by 1.12 eV at most, and only a higher one for 25. It found one for 1 of the 2 that had none.", "In 14 random cases with no spin in the narrower cells, VASP's r²SCAN+rVV10 gave the saddles' heights over their two ends within 0.008 eV of this program's on average (1.0% of their mean size), and 0.04 eV at worst."], "outcome": "Its barrier is unknown, which doesn't show that the step is slow. At the top that was found, a spectator had reacted or been pushed off, or an atom of the slab had left its site. That may mean that the layer leaves it no room or reacts with it, or only that the search failed.", "doubts": ["Some of these results are doubtful; see the notes after them."], "notes_on_the_results": {"doubts": ["SiCl*, with the layer, moves an atom of the slab by about 2.3 Å, so it doesn't simply lie on the face as that was cut.", "In rev-vdW-DF2 2 of 4 starts of SiCl* didn't stay as they were. The lowest of those moved an atom of the surface by 2.5 Å, 0.25 eV below the given state, which may be short-lived.", "Cl*, with the layer, moves an atom of the slab by about 2.2 Å, so it doesn't simply lie on the face as that was cut.", "In rev-vdW-DF2 1 of 4 starts of Cl* didn't stay as they were. The lowest of those moved an atom of the surface by 2.4 Å, 0.41 eV below the given state, which may be short-lived."]}, "run_times": ["a search for a fragment's layers with the learned potential PET-MAD (84 atoms): 1,757 s on 16 vCPUs (AMD EPYC).", "anneals by molecular dynamics, and relaxations with a learned potential, and not DFT (78 atoms): 114 s on one shared H100.", "relaxations with a learned potential, and not DFT (78 atoms): 2 s on one shared H100.", "rev-vdW-DF2 relaxation of a slab in our DFT code, 4 runs (78 atoms): 73 to 184 s each on 16 vCPUs (AMD EPYC, Intel Xeon).", "rev-vdW-DF2 single point on a slab in our DFT code, with a search for lower electronic states, 5 runs (78 to 80 atoms): 18 to 354 s each on 16 vCPUs (AMD EPYC, Intel Xeon).", "a search for a fragment's poses with the learned potential PET-MAD (66 atoms): 110 s on 16 vCPUs (AMD EPYC).", "a search for a step's saddles with the learned potential PET-MAD, 2 runs (66 to 80 atoms): 582 to 1,605 s each on 16 vCPUs (AMD EPYC).", "a search for a fragment's poses among spectators with the learned potential PET-MAD (80 atoms): 847 s on 16 vCPUs (AMD EPYC).", "rev-vdW-DF2 search for a saddle and its ends in our DFT code, with the learned potential PET-MAD choosing the steps, 2 runs (80 atoms): 787 to 3,355 s each on 16 vCPUs (Intel Xeon).", "r²SCAN+rVV10 single point on a slab in our DFT code, with a search for lower electronic states, 3 runs (78 to 80 atoms): 154 to 1,399 s each on 16 vCPUs (AMD EPYC, Intel Xeon).", "optB88-vdW single point on a slab in our DFT code, with a search for lower electronic states, 3 runs (78 to 80 atoms): 82 to 320 s each on 16 vCPUs (AMD EPYC, Intel Xeon).", "RPBE single point on a slab in our DFT code, with a search for lower electronic states, 3 runs (78 to 80 atoms): 70 to 269 s each on 16 vCPUs (AMD EPYC, Intel Xeon).", "rev-vdW-DF2 force constants of an adsorbate by finite differences in our DFT code, 2 runs (80 atoms): 166 to 197 s each on 16 vCPUs (AMD EPYC, Intel Xeon)."]}